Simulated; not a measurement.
{"formula": "Bi2MnBr8", "space_group": "C2/m", "property": "orbital make-up of the electronic states", "method": {"name": "r²SCAN+U+rVV10 (U = 1.7 eV on Mn), with Löwdin's projections of the states", "program": "our DFT code", "known_error": "In our tests on eleven compounds of Cr to Ni, VASP's U, which acts on other orbitals than our DFT code's, gave the d states 1 to 9 points more of the valence edge, in one made the lowest empty state another band's, and moved the d states' centre up by up to 0.4 eV and the anion's p down by up to 0.6 in the five where those were compared, while another choice of orbitals often changes a share by 10 to 60% of itself."}, "notes": ["Our DFT code projects the states on free atoms' orbitals, made orthogonal by Löwdin's method, and our own script averages over energy, so counts and shares are approximate.", "A shell's centre is the mean energy of the middle 80% of its filled states, over all its element's atoms, and its marks are the means around their 10% and 90% points. Its count includes its share of the bonds, so a formally empty shell has one too.", "Energies are from the valence-band top, and states are counted down to −12 eV, or −17 for Bi 6s, Bi 6p and Br 4p. A shell may have gaps between its marks, so its centre is a mean and needn't be a level. Weight in a distant band can pull a mark far out, and the centre too.", "The U lowers the filled states of the shell that it acts on and raises the empty ones, so these figures depend on its size.", "The shares of the highest filled and the lowest empty state are means over any states that are degenerate with them. Those within 0.3 eV can differ, since a flatter band nearby can outweigh that state.", "The rest of the states lies in shells that aren't named, such as most elements' outer s, or in no orbital, as between the atoms. Most metals' empty p shells aren't projected on, so their neighbours' counts and shares take in part of that weight.", "These states are calculated without spin–orbit coupling, which would split Bi 6p and Br 4p.", "The remaining notes are on the crystal's structure and ground state.", "In our tests on five chlorides and bromides, the gap in r²SCAN with a U was up to 1.5 eV too narrow.", "With spin–orbit coupling a gap in r²SCAN+U+rVV10 is usually too narrow, so it needn't be nearer the real one than the gap without.", "r²SCAN+U+rVV10 can choose the wrong magnetic order, or give one to a crystal that really has none."], "caution": "The crystal's structure or ground state is in some doubt; see the notes after the results.", "values": {"filled_shells": {"Bi 6s": {"electrons_per_atom": 2.0, "centre_eV": -9.98, "lower_mark_eV": -12.6, "upper_mark_eV": -4.1}, "Bi 6p": {"electrons_per_atom": 2.0, "centre_eV": null, "lower_mark_eV": null, "upper_mark_eV": -2.4}, "Mn 3d": {"electrons_per_atom": 5.2, "centre_eV": -3.27, "lower_mark_eV": -4.2, "upper_mark_eV": -1.1}, "Br 4p": {"electrons_per_atom": 5.4, "centre_eV": -2.04, "lower_mark_eV": -3.9, "upper_mark_eV": -0.7}}, "shares_within_0.3_eV_of_the_valence_band_top_percent": {"Br 4p": 79, "Mn 3d": 20, "the rest": 1}, "shares_within_0.3_eV_of_the_conduction_band_bottom_percent": {"Bi 6p": 65, "Br 4p": 24, "Mn 3d": 3, "the rest": 8}, "shares_of_the_highest_filled_state_percent": {"Br 4p": 78, "Mn 3d": 22}, "shares_of_the_lowest_empty_state_percent": {"Bi 6p": 68, "Br 4p": 20, "Mn 3d": 3, "the rest": 8}, "other_spins_edge_below_the_valence_band_top_eV": 0.49, "other_spins_edge_above_the_conduction_band_bottom_eV": 0.05, "top_and_bottom_have_opposite_spins": true}, "structure": {"cell": {"a": 18.685, "b": 3.888, "c": 9.104, "beta": 88.29}, "sites": [["Bi", "4i", 0.3422, 0, 0.7234], ["Mn", "2a", 0, 0, 0], ["Br", "4i", 0.0961, 0, 0.4731], ["Br", "4i", 0.1449, 0, 0.0241], ["Br", "4i", 0.2733, 0, 0.309], ["Br", "4i", 0.4939, 0, 0.2028]], "relaxed_in": "r²SCAN+U+rVV10 (U = 1.7 eV on Mn)", "starting_structure": "a calculated one from the Alexandria database"}, "ground_state": {"method": "r²SCAN+U+rVV10", "program": "our DFT code", "energy_above_hull_meV_per_atom": 27, "magnetic_order": "ferromagnetic", "kind_of_order_is_decided_in_this_method": false}, "notes_on_the_results": {"notes": ["Part of Bi 6p lies far down, among the s bands, which pull its lower mark down to −12.8 eV, and can pull its centre too, which comes out at −4.31 eV, so neither is given as a value.", "The remaining notes are on the crystal's structure and ground state.", "The magnetic order is undecided, since the lowest states are too close to rank with confidence."]}, "run_times": {"this_property": ["Our DFT code, r²SCAN+U+rVV10 single point with density of states (11 atoms, 147 k-points, 1,350-point k-mesh for the density of states, spin-polarised): 2.0 min on 16 vCPUs (Intel Xeon)."]}}